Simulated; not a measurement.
{"formula": "MgAuZn3", "space_group": "P2_1/m", "property": "electric field gradients and quadrupole couplings", "method": {"name": "r²SCAN", "program": "dft", "known_error": "These runs use's own PAW data, which differ from the ground state's."}, "notes": ["The gradients are for atoms at rest. Vzz is the tensor's principal value of largest size. A coupling is the size of eQVzz/h, for the isotope's tabulated quadrupole moment Q (Stone, IAEA, INDC(NDS)-0833, 2021). A site's number counts its element's sites in the structure's order.", "Spin–orbit coupling is left out, which can move the gradients at and beside Au. In our tests it moved some heavy elements' by next to nothing, and Bi's in Bi₂Se₃ by over half."], "caution": "Some of these results are doubtful; see the notes after them.", "structure": {"cell": {"a": 4.936, "b": 5.177, "c": 6.919, "beta": 110.32}, "sites": [["Mg", "2e", 0.0741, 0.25, 0.3522], ["Au", "2e", 0.6801, 0.25, 0.537], ["Zn", "2e", 0.068, 0.25, 0.9032], ["Zn", "4f", 0.4816, 0.502, 0.1804]], "relaxed_in": "r²SCAN", "starting_structure": "a calculated one from the Alexandria database"}, "values": {"sites": {"Mg": {"Vzz_1e21_V_per_m2": 1.6, "asymmetry": 0.77, "isotope": "25Mg", "quadrupole_coupling_size_MHz": 7.69, "highest_NQR_line_MHz": 2.11}, "Au": {"Vzz_1e21_V_per_m2": -18.5, "asymmetry": 0.25, "Vzz_axis": "at 27° to its shortest bond (to Zn)", "isotope": "197Au", "quadrupole_coupling_size_MHz": 245, "highest_NQR_line_MHz": 124}, "Zn1": {"Vzz_1e21_V_per_m2": -5.44, "asymmetry": 0.29, "isotope": "67Zn", "quadrupole_coupling_size_MHz": 16.0, "highest_NQR_line_MHz": 4.74}, "Zn2": {"Vzz_1e21_V_per_m2": 2.66, "asymmetry": 0.62, "isotope": "67Zn", "quadrupole_coupling_size_MHz": 7.84, "highest_NQR_line_MHz": 2.21}}}, "ground_state": {"method": "r²SCAN", "program": "dft", "energy_above_hull_meV_per_atom": 45, "magnetic_order": "none"}, "notes_on_the_results": {"notes": ["By Löwdin's projections in the DFT code, Au's d orbitals hold 9.80 electrons, and dxy + dx²−y² − (dxz + dyz)/2 − dz² is +0.04, with z along the axis of Vzz. These counts move charge from anions to cations, so they compare only between sites with like neighbours, and to about 0.03 electron. A positive imbalance makes Vzz more positive, but uneven p orbitals, which aren't counted, often outweigh it.", "The gradient at Au is less sure than the known error says. Those of linear gold(I) were 11 to 38% too small, and those of square-planar gold(III) up to 1.9 mm/s off, most of all where the measured one is near zero.", "At Mg, Zn1 and Zn2, a coarser mesh of k-points may change the gradient by up to a quarter, or by 0.04 × 10²¹ V/m² where it is small."]}, "run_times": {"this_property": ["r²SCAN single point with electric field gradients (10 atoms, 2,352 k-points): 33 s on 16 vCPUs (Intel Xeon).", "r²SCAN single point with electric field gradients on a coarser k-mesh as a check (10 atoms, 1,056 k-points): 85 s on 4 vCPUs (Intel Xeon).", "r²SCAN single point (10 atoms, 560 k-points): 20 s on 16 vCPUs (AMD EPYC).", "Together these used 20 vCPU-minutes."]}}